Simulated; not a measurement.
{"formula": "Ca6GaN5", "space_group": "P6_3/mcm", "property": "shifts of the vibrations at Γ with pressure", "method": {"name": "harmonic modes at Γ, from force constants by perturbation theory in r²SCAN, in cells with 2% less and more volume, with the shape and atoms relaxed", "program": "The DFT code, with our own scripts for the modes and their slopes", "known_error": "In our tests on 14 insulators without moments, half of 62 measured slopes, all under 10 cm⁻¹ per GPa, were met within 0.4, and nine in ten within 1.1."}, "notes": ["A Grüneisen parameter is −d ln ν/d ln V, and a slope is that times the frequency over the bulk modulus, both at zero pressure and 0 K.", "In our tests, two codes' Grüneisen parameters differed by up to 0.15 for lines above 170 cm⁻¹, and mostly by up to 0.4 for those from 90 to 150, and none under 90 was compared. For a line near 90 cm⁻¹ that pressure softens fast, they were −5.9 and −4.4.", "Polar modes are taken at their transverse frequencies."], "caution": "Some of these results are doubtful; see the notes after them.", "values": {"highest_mode_slope_cm-1_per_GPa": 8.3, "highest_mode_gruneisen_parameter": 0.91, "least_gruneisen_parameter_of_modes_from_50_cm-1": 0.2, "modes": [{"frequency_cm-1": 53, "symmetry": "E2u", "allowed_in": "neither Raman nor infrared", "gruneisen_parameter": 3.9, "slope_cm-1_per_GPa": 2.6, "kinetic_energy_and_motion": "Ca 84%, N 16%"}, {"frequency_cm-1": 88, "symmetry": "E2g", "allowed_in": "Raman", "gruneisen_parameter": 1.0, "slope_cm-1_per_GPa": 1.2, "kinetic_energy_and_motion": "Ca 47%, Ga 34%, N 18%"}, {"frequency_cm-1": 116, "symmetry": "E1g", "allowed_in": "Raman", "gruneisen_parameter": 1.9, "slope_cm-1_per_GPa": 2.7, "kinetic_energy_and_motion": "Ca 87%"}, {"frequency_cm-1": 129, "symmetry": "A2u", "allowed_in": "infrared", "gruneisen_parameter": 0.4, "slope_cm-1_per_GPa": 0.7, "kinetic_energy_and_motion": "Ca 67%, Ga 30%"}, {"frequency_cm-1": 131, "symmetry": "E2u", "allowed_in": "neither Raman nor infrared", "gruneisen_parameter": 2.9, "slope_cm-1_per_GPa": 4.8, "kinetic_energy_and_motion": "Ca 94%"}, {"frequency_cm-1": 131, "symmetry": "B2g", "allowed_in": "neither Raman nor infrared", "gruneisen_parameter": 0.2, "slope_cm-1_per_GPa": 0.3, "kinetic_energy_and_motion": "Ga 70%, Ca 30%"}, {"frequency_cm-1": 160, "symmetry": "B2g", "allowed_in": "neither Raman nor infrared", "gruneisen_parameter": 1.4, "slope_cm-1_per_GPa": 2.8, "kinetic_energy_and_motion": "Ca 72%, Ga 15%"}, {"frequency_cm-1": 164, "symmetry": "E1u", "allowed_in": "infrared", "gruneisen_parameter": 1.6, "slope_cm-1_per_GPa": 3.4, "kinetic_energy_and_motion": "Ca 39%, Ga 38%, N 23%; shifts GaN₃ groups"}, {"frequency_cm-1": 176, "symmetry": "E2g", "allowed_in": "Raman", "gruneisen_parameter": 1.95, "slope_cm-1_per_GPa": 4.3, "kinetic_energy_and_motion": "Ca 71%, Ga 18%"}, {"frequency_cm-1": 181, "symmetry": "A2g", "allowed_in": "neither Raman nor infrared", "gruneisen_parameter": 3.55, "slope_cm-1_per_GPa": 8.2, "kinetic_energy_and_motion": "N 75%, Ca 25%; turns GaN₃ groups"}, {"frequency_cm-1": 183, "symmetry": "E1g", "allowed_in": "Raman", "gruneisen_parameter": 0.85, "slope_cm-1_per_GPa": 2.0, "kinetic_energy_and_motion": "Ca 88%"}, {"frequency_cm-1": 185, "symmetry": "B1u", "allowed_in": "neither Raman nor infrared", "gruneisen_parameter": 1.73, "slope_cm-1_per_GPa": 4.1, "kinetic_energy_and_motion": "Ca 99%"}, {"frequency_cm-1": 187, "symmetry": "A2u", "allowed_in": "infrared", "gruneisen_parameter": 1.92, "slope_cm-1_per_GPa": 4.6, "kinetic_energy_and_motion": "Ca 49%, Ga 46%"}, {"frequency_cm-1": 194, "symmetry": "B2u", "allowed_in": "neither Raman nor infrared", "gruneisen_parameter": 3.46, "slope_cm-1_per_GPa": 8.5, "kinetic_energy_and_motion": "N 82%, Ca 18%; turns GaN₃ groups"}, {"frequency_cm-1": 194, "symmetry": "A1g", "allowed_in": "Raman", "gruneisen_parameter": 1.74, "slope_cm-1_per_GPa": 4.3, "kinetic_energy_and_motion": "Ca 100%"}, {"frequency_cm-1": 206, "symmetry": "E1u", "allowed_in": "infrared", "gruneisen_parameter": 2.24, "slope_cm-1_per_GPa": 5.9, "kinetic_energy_and_motion": "Ca 82%, N 16%"}, {"frequency_cm-1": 216, "symmetry": "B1u", "allowed_in": "neither Raman nor infrared", "gruneisen_parameter": 0.77, "slope_cm-1_per_GPa": 2.1, "kinetic_energy_and_motion": "Ca 85%, N 15%"}, {"frequency_cm-1": 232, "symmetry": "E1g", "allowed_in": "Raman", "gruneisen_parameter": 2.02, "slope_cm-1_per_GPa": 6.0, "kinetic_energy_and_motion": "Ca 81%, N 19%"}, {"frequency_cm-1": 244, "symmetry": "E2g", "allowed_in": "Raman", "gruneisen_parameter": 2.02, "slope_cm-1_per_GPa": 6.2, "kinetic_energy_and_motion": "N 51%, Ca 49%"}, {"frequency_cm-1": 245, "symmetry": "E2u", "allowed_in": "neither Raman nor infrared", "gruneisen_parameter": 1.78, "slope_cm-1_per_GPa": 5.5, "kinetic_energy_and_motion": "Ca 91%"}, {"frequency_cm-1": 258, "symmetry": "E2g", "allowed_in": "Raman", "gruneisen_parameter": 0.82, "slope_cm-1_per_GPa": 2.7, "kinetic_energy_and_motion": "Ca 90%"}, {"frequency_cm-1": 263, "symmetry": "B1g", "allowed_in": "neither Raman nor infrared", "gruneisen_parameter": 0.37, "slope_cm-1_per_GPa": 1.2, "kinetic_energy_and_motion": "Ca 97%"}, {"frequency_cm-1": 268, "symmetry": "B2g", "allowed_in": "neither Raman nor infrared", "gruneisen_parameter": 0.96, "slope_cm-1_per_GPa": 3.3, "kinetic_energy_and_motion": "Ca 76%"}, {"frequency_cm-1": 269, "symmetry": "E1u", "allowed_in": "infrared", "gruneisen_parameter": 1.07, "slope_cm-1_per_GPa": 3.6, "kinetic_energy_and_motion": "Ca 70%, N 30%"}, {"frequency_cm-1": 273, "symmetry": "E2u", "allowed_in": "neither Raman nor infrared", "gruneisen_parameter": 0.94, "slope_cm-1_per_GPa": 3.2, "kinetic_energy_and_motion": "N 80%, Ca 20%; turns GaN₃ groups"}, {"frequency_cm-1": 281, "symmetry": "E1g", "allowed_in": "Raman", "gruneisen_parameter": 1.1, "slope_cm-1_per_GPa": 3.9, "kinetic_energy_and_motion": "N 57%, Ca 43%; turns GaN₃ groups"}, {"frequency_cm-1": 301, "symmetry": "A1u", "allowed_in": "neither Raman nor infrared", "gruneisen_parameter": 0.7, "slope_cm-1_per_GPa": 2.7, "kinetic_energy_and_motion": "Ca 100%"}, {"frequency_cm-1": 309, "symmetry": "A2g", "allowed_in": "neither Raman nor infrared", "gruneisen_parameter": 0.39, "slope_cm-1_per_GPa": 1.5, "kinetic_energy_and_motion": "Ca 73%, N 27%"}, {"frequency_cm-1": 315, "symmetry": "A2u", "allowed_in": "infrared", "gruneisen_parameter": 1.22, "slope_cm-1_per_GPa": 4.9, "kinetic_energy_and_motion": "N 76%, Ca 19%; bends GaN₃ groups"}, {"frequency_cm-1": 315, "symmetry": "E1u", "allowed_in": "infrared", "gruneisen_parameter": 1.17, "slope_cm-1_per_GPa": 4.7, "kinetic_energy_and_motion": "N 52%, Ca 28%, Ga 20%"}, {"frequency_cm-1": 329, "symmetry": "E2g", "allowed_in": "Raman", "gruneisen_parameter": 0.52, "slope_cm-1_per_GPa": 2.2, "kinetic_energy_and_motion": "Ca 40%, N 37%, Ga 24%"}, {"frequency_cm-1": 337, "symmetry": "B2u", "allowed_in": "neither Raman nor infrared", "gruneisen_parameter": 0.49, "slope_cm-1_per_GPa": 2.1, "kinetic_energy_and_motion": "Ca 82%, N 18%"}, {"frequency_cm-1": 340, "symmetry": "A1g", "allowed_in": "Raman", "gruneisen_parameter": 0.8, "slope_cm-1_per_GPa": 3.5, "kinetic_energy_and_motion": "Ca 99%"}, {"frequency_cm-1": 357, "symmetry": "E2u", "allowed_in": "neither Raman nor infrared", "gruneisen_parameter": 1.26, "slope_cm-1_per_GPa": 5.7, "kinetic_energy_and_motion": "N 89%"}, {"frequency_cm-1": 363, "symmetry": "B1g", "allowed_in": "neither Raman nor infrared", "gruneisen_parameter": 1.56, "slope_cm-1_per_GPa": 7.2, "kinetic_energy_and_motion": "N 97%"}, {"frequency_cm-1": 364, "symmetry": "A2g", "allowed_in": "neither Raman nor infrared", "gruneisen_parameter": 1.51, "slope_cm-1_per_GPa": 7.0, "kinetic_energy_and_motion": "N 98%"}, {"frequency_cm-1": 373, "symmetry": "E1u", "allowed_in": "infrared", "gruneisen_parameter": 1.01, "slope_cm-1_per_GPa": 4.8, "kinetic_energy_and_motion": "N 74%, Ca 17%"}, {"frequency_cm-1": 427, "symmetry": "E1g", "allowed_in": "Raman", "gruneisen_parameter": 1.02, "slope_cm-1_per_GPa": 5.5, "kinetic_energy_and_motion": "N 100%"}, {"frequency_cm-1": 428, "symmetry": "E2g", "allowed_in": "Raman", "gruneisen_parameter": 1.16, "slope_cm-1_per_GPa": 6.3, "kinetic_energy_and_motion": "N 94%"}, {"frequency_cm-1": 440, "symmetry": "B2g", "allowed_in": "neither Raman nor infrared", "gruneisen_parameter": 0.93, "slope_cm-1_per_GPa": 5.2, "kinetic_energy_and_motion": "N 78%, Ca 22%"}, {"frequency_cm-1": 482, "symmetry": "A2u", "allowed_in": "infrared", "gruneisen_parameter": 1.05, "slope_cm-1_per_GPa": 6.4, "kinetic_energy_and_motion": "N 97%"}, {"frequency_cm-1": 552, "symmetry": "B1u", "allowed_in": "neither Raman nor infrared", "gruneisen_parameter": 1.01, "slope_cm-1_per_GPa": 7.1, "kinetic_energy_and_motion": "N 85%, Ca 15%"}, {"frequency_cm-1": 664, "symmetry": "E1u", "allowed_in": "infrared", "gruneisen_parameter": 1.05, "slope_cm-1_per_GPa": 8.8, "kinetic_energy_and_motion": "N 87%; stretches Ga–N antisymmetrically"}, {"frequency_cm-1": 665, "symmetry": "E2g", "allowed_in": "Raman", "gruneisen_parameter": 1.04, "slope_cm-1_per_GPa": 8.8, "kinetic_energy_and_motion": "N 87%; stretches Ga–N antisymmetrically"}, {"frequency_cm-1": 714, "symmetry": "B1u", "allowed_in": "neither Raman nor infrared", "gruneisen_parameter": 0.92, "slope_cm-1_per_GPa": 8.3, "kinetic_energy_and_motion": "N 99%; stretches Ga–N symmetrically"}, {"frequency_cm-1": 714, "symmetry": "A1g", "allowed_in": "Raman", "gruneisen_parameter": 0.91, "slope_cm-1_per_GPa": 8.3, "kinetic_energy_and_motion": "N 99%; stretches Ga–N symmetrically"}], "bulk_modulus_GPa": 79, "percent_change_of_axes_for_1_percent_of_volume": {"a": 0.32, "c": 0.35}}, "structure": {"cell": {"a": 6.287, "c": 12.131}, "sites": [["Ca", "12k", 0.4099, 0, 0.1228], ["Ga", "2a", 0, 0, 0.25], ["N", "4d", "1/3", "2/3", 0], ["N", "6g", 0.7036, 0, 0.25]], "relaxed_in": "r²SCAN", "starting_structure": "a calculated one from the Materials Project"}, "ground_state": {"method": "r²SCAN", "program": "dft", "energy_above_hull_meV_per_atom": 0, "magnetic_order": "none"}, "notes_on_the_results": {"notes": ["In its harmonic spectrum, by frozen waves, a mode at Γ or on the zone's boundary is too soft, beside the calculation's noise, to be sure of its frequency or that it's real.", "The remaining notes are on the crystal's structure and ground state.", "At its size, the gap in r²SCAN is typically 20 to 40% too narrow, by our tests, and can be under half the real one."]}, "run_times": {"this_property": ["r²SCAN relaxation in a fixed cell, 5 runs (24 atoms, 108 k-points): from 8 s (1 step) to 17 s (4 steps) on 16 vCPUs (AMD EPYC), summing to 58 s.", "r²SCAN DFPT Γ-point phonons with their ground state, 4 runs (24 atoms): from 60 s (75 k-points) to 2.7 min (256 k-points) on 16 vCPUs (AMD EPYC), summing to 8.5 min.", "Together these used 2.5 vCPU-hours."]}}